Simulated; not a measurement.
{"material": "perovskite BaTiO₃ with 1 La for Ba and 1 Ga for Ti in 8 formula units, with its cations in a quasi-random order, stress-free", "wanted": "its permittivity, soft modes and gap, as a capacitor's dielectric", "series": ["perovskite ATiO₃ with 1 La for A and 1 Ga for Ti in 8 formula units, with its cations in a quasi-random order, stress-free: A changes", "perovskite BaTiO₃ with 1 La for Ba and 1 M for Ti in 8 formula units, with its cations in a quasi-random order, stress-free: M changes", "perovskite BaTiO₃ with 1 La for Ba in 8 formula units, made neutral, with its cations in a quasi-random order, stress-free: what makes it neutral changes", "perovskite BaTiO₃ with n times 1 La for Ba and 1 Ga for Ti, with its cations in a quasi-random order, stress-free: the share changes"], "method": "Plane-wave PAW DFT in VASP 6.6.1 (a patched build, r10), at 0 K and without spin, in a neutral periodic cell, Ba₇LaTi₇GaO₂₄. It has a cutoff of 600 eV, mostly the GW potentials, a correction for Pulay stress, and 8 k-points, moved a quarter of a step off Γ. Its cations' order is the one in that cell whose pair correlations are nearest to a random alloy's. The learned potential PET-MAD searched for distortions from 34 shaken starts, and PBEsol relaxed its lowest 3 minima and went on from the lowest. Each functional relaxed the atoms and the lattice itself, and went on downhill wherever a vibration at Γ was unstable, alone or with a strain, whose stiffness was taken from the learned potential. So only distortions with this cell's period were tried. Force constants are by central differences: along all 117 directions in PBEsol, and along the soft and polar ones (12 in r²SCAN+rVV10 and 16 in the LDA) in the others, with PBEsol's between the rest. Optical permittivities and Born charges are by perturbation theory, which VASP doesn't have for meta-GGAs. So each permittivity that is labelled r²SCAN+rVV10 has that functional's structure and forces, but PBEsol's optical part and Born charges on that structure. For fields of 1 MV/cm, the atoms are relaxed at fixed strain under the field's forces on their zero-field Born charges, with the symmetry that the field leaves. Gaps are on a finer mesh through Γ. A hybrid's is for the r²SCAN+rVV10 structure, as PBEsol's gap there plus the hybrid's change from it on a coarse mesh. The dielectric-dependent hybrid is PBE0 with its share of exact exchange set to 1 over PBEsol's mean optical permittivity there. In r²SCAN+rVV10 the force on an atom of Ga has a numerical ripple as it crosses the real-space grid. That was measured by sliding the whole crystal rigidly, at one k-point, and taken off the force constants, though some of it remains in the structure and in the values in a field. ", "definitions": "Permittivities are relative and at fixed strain, for one domain with classical ions at 0 K, and have no part from moving walls, hopping defects or carriers. a, b and c are the conventional axes of the ideal perovskite structure, as this cell deforms them. Where it shears them, values along a, b and c are along the three perpendicular directions that lie nearest to them. A mean is a third of the trace. A numerical range is for every force constant being 0.1 eV/Å² stiffer or softer, and a permittivity is given as over a value where a direction that carries a dipole is too flat to resolve. The permittivity between two fields is the change in electric displacement over the change in field, each applied to the relaxed cell. An axis's soft mode is the lowest transverse vibration that gives at least a tenth of the ions' permittivity along it, or else the one that gives most. Where several give about a tenth, a slight change in the forces can change which that is. A negative frequency is an imaginary one. A polar distortion is one that allows a polarisation which the ions on their ideal sites wouldn't, and may be only a dopant's off-centring. Shifts are from the nearest ideal sites, less the anions' mean shift. Their polarisation has no part from the electrons, and includes that of the atoms that move around a dopant or vacancy, which isn't ferroelectricity. Space groups hold within 0.012 Å, and coordinations are Hoppe's effective ones. A cell's framework is the bonds of the cations on Ti's sites, up to 1.3 times each one's mean length. The cell counts as its phase while it keeps most of the ideal framework's bonds, gains few others, and keeps roughly its shape, so it may be tilted, distorted, or rebuilt around a dopant.", "known_errors": ["Against measurements, where the first method is judged by marks that were set beforehand. In these checks alone, a cell with any polar distortion counts as having a 1/ε of 0, since none of the measured crystals is ferroelectric.", "1/ε of titanates and KTaO₃ at room temperature, in r²SCAN+rVV10, PBEsol and the LDA: 5 values are off by a mean 46%, 61% and 32%, or with signs −43%, −61% and −12% (mark 20%). That misses. Scored again afterwards, with each polar cell's own permittivity: 5 values are off by a mean 36%, 42% and 32%, or with signs −33%, −41% and −12%.", "1/ε of rutile, titanates and BaZrO₃ under 50 K, in r²SCAN+rVV10, PBEsol and the LDA: 6 values are off by a mean 32%, 49% and 31%, or with signs −27%, −49% and −2.7% (mark 20%). That misses.", "1/ε between undoped oxides or their axes, in r²SCAN+rVV10, PBEsol and the LDA: 20 changes are off by 23%, 24% and 26% of their mean size (mark 50%); the sign is right in 20, 20 and 20 of 20 (mark 80%). That passes. Scored again afterwards, with each polar cell's own permittivity: 20 changes are off by 24%, 26% and 26% of their mean size; the sign is right in 20, 19 and 20 of 20.", "1/ε with doping or alloying, in rutile, perovskites and MgO, where Al in rutile has only a sign, in r²SCAN+rVV10, PBEsol and the LDA: 7 changes are off by 132%, 122% and 136% of their mean size (mark 50%); the sign is right in 8, 5 and 7 of 10 (mark 80%). That misses. Scored again afterwards, with each polar cell's own permittivity: 7 changes are off by 62%, 72% and 63% of their mean size; the sign is right in 8, 6 and 7 of 10.", "Whether a crystal, alloy or strained film is ferroelectric when cold, in r²SCAN+rVV10, PBEsol and the LDA: it's right in 17, 15 and 17 of 19 (mark 80%). That passes.", "SrTiO₃'s permittivity between ±1 MV/cm at room temperature, from a fit that is probably extrapolated, and which of two directions in rutile a field lowers more, in r²SCAN+rVV10, PBEsol and the LDA: 1 value is off by 39%, 54% and 17%, or with signs 39%, 54% and 17% (mark 30%); the sign is right in 1, 1 and 1 of 1 (mark 100%). That misses.", "Undoped oxides' soft modes at room temperature, in r²SCAN+rVV10, PBEsol and the LDA: 11 values are off by a mean 17%, 27% and 15%, or with signs −14%, −27% and −9% (mark 15%). That misses.", "Undoped oxides' lattice constants at room temperature, in r²SCAN+rVV10, PBEsol and the LDA: 12 values are off by a mean 0.2%, 0.3% and 1.2%, or with signs −0.2%, −0.3% and −1.2% (mark 0.5%). That passes.", "Undoped oxides' optical permittivity, which for the first method is PBEsol's on its structure, in r²SCAN+rVV10, PBEsol and the LDA: 7 values are off by a mean 15%, 16% and 15%, or with signs 15%, 16% and 15% (mark 10%). That misses.", "Undoped oxides' gaps, mostly optical ones, in HSE06, the dielectric-dependent hybrid, r²SCAN+rVV10, PBEsol and the LDA: 18 values are off by a mean 8%, 6%, 29%, 42% and 40%, or with signs −2.6%, 3.0%, −29%, −42% and −40% (mark 10%); 11 changes are off by 38%, 20%, 38%, 48% and 43% of their mean size (mark 50%); the sign is right in 10, 11, 10, 9 and 10 of 11 (mark 80%). That passes.", "A ferroelectric cell's permittivity is that of one frozen domain. So a dopant or strain that makes it more polar can lower it here, and yet raise it at room temperature, by bringing the Curie point nearer. No such permittivity has a check against measurements.", "A finer k-mesh moved a soft mode's force constant by up to 0.1 eV/Å² in rutile, anatase and SrTiO₃, which is about 3% of a permittivity of 100, and 30% of one of 1,000. Equivalent axes can differ by as much. Four cases were repeated whole on finer meshes, which moved their gaps by under 1%.", "In the first 63 repeats in Quantum ESPRESSO, with other potentials, PBEsol's 1/ε differed by a median 3%. Soft crystals differed more: KTaO₃'s permittivity was about 330 here and 2,500 there, and BaO's 109 and 75.", "A doped cell is one arrangement, and not an average over them. So the arrangement, and the cell's shape, can decide the sign of a change, and of a trend with the share.", "The learned potential slightly favours polar forms. Of the first 135 cells that were searched again from another seed, two ended lower, by 1 and 4 meV per formula unit. "], "doubts": ["Some of these results are doubtful; see the notes after them."], "static_permittivity_along_a_b_c": {"r²SCAN+rVV10": [73.9, 73.9, 73.9], "PBEsol": [83.2, 83.2, 83.2], "LDA": [150, 150, 150]}, "mean_static_permittivity": {"r²SCAN+rVV10": 73.9, "PBEsol": 83.2, "LDA": 150}, "principal_static_permittivities": {"r²SCAN+rVV10": [47.7, 87.0, 87.0], "PBEsol": [53.2, 98.2, 98.2], "LDA": [101, 175, 175]}, "optical_permittivity_along_a_b_c": {"PBEsol on the r²SCAN+rVV10 structure": [5.99, 5.99, 5.99], "PBEsol": [6.01, 6.01, 6.01], "LDA": [6.19, 6.19, 6.19]}, "along c (the most polarisable axis in PBEsol)": {"static_permittivity's_numerical_range": {"r²SCAN+rVV10": [71.6, 76.4], "PBEsol": [80.1, 86.7], "LDA": [141, 161]}, "permittivity_between_fields_of_±1_MV_per_cm": {"r²SCAN+rVV10": 226, "PBEsol": 230, "LDA": 199}, "polarisation_gained_in_each_field_uC_per_cm2": {"r²SCAN+rVV10": [34.68, 5.18], "PBEsol": [34.89, 5.74], "LDA": [27.28, 7.81]}, "energy_stored_in_each_field_J_per_cm3": {"r²SCAN+rVV10": [6.38, 2.43], "PBEsol": [6.91, 2.67], "LDA": [5.65, 3.38]}}, "soft_mode_along_a_b_c_per_cm": {"r²SCAN+rVV10": [84, 84, 84], "PBEsol": [75, 75, 75], "LDA": [79, 79, 79]}, "its_share_of_the_ions'_permittivity": {"r²SCAN+rVV10": [0.12, 0.12, 0.12], "PBEsol": [0.15, 0.15, 0.15], "LDA": [0.26, 0.26, 0.26]}, "the_cell's_lowest_and_highest_optical_vibration_per_cm": {"PBEsol": [75, 775]}, "gap_eV": {"r²SCAN+rVV10": 2.63, "PBEsol": 2.24, "LDA": 2.06, "HSE06": 3.76, "dielectric-dependent hybrid": 3.75}, "dielectric-dependent_hybrid's_share_of_exact_exchange": 0.167, "space_group": {"r²SCAN+rVV10": "R3m, whose arrangement is itself polar", "PBEsol": "R3m, whose arrangement is itself polar", "LDA": "R3m, whose arrangement is itself polar"}, "a_b_c_A": {"r²SCAN+rVV10": [3.983, 3.983, 3.983], "PBEsol": [3.97, 3.97, 3.97], "LDA": [3.931, 3.931, 3.931]}, "angles_deg": {"r²SCAN+rVV10": [89.9, 90.1, 90.1], "PBEsol": [89.9, 90.1, 90.1], "LDA": [89.9, 90.1, 90.1]}, "volume_per_formula_unit_A3": {"r²SCAN+rVV10": 63.17, "PBEsol": 62.58, "LDA": 60.73}, "mean_polar_shift_of_Ti_along_a_b_c_A": {"r²SCAN+rVV10": [0.073, -0.073, -0.073], "PBEsol": [0.071, -0.071, -0.071], "LDA": [0.046, -0.046, -0.046]}, "polarisation_of_the_ions'_shifts_by_formal_charges_uC_per_cm2": {"r²SCAN+rVV10": 16.4, "PBEsol": 16.5, "LDA": 11.0}, "mean_angle_at_the_anions_that_join_octahedra_deg": {"r²SCAN+rVV10": 173.8, "PBEsol": 173.8, "LDA": 175.5}, "what_explains_them_in_r²SCAN+rVV10": {"by_element": {"Ba": {"mean_bond_A": 2.824, "shortest_bond_A": 2.755, "coordination": 11.9, "largest_shift_A": 0.08, "mean_PBEsol_born_charge_along_a_b_c_e": [2.81, 2.81, 2.81]}, "La": {"mean_bond_A": 2.708, "shortest_bond_A": 2.574, "coordination": 11.1, "largest_shift_A": 0.2, "mean_PBEsol_born_charge_along_a_b_c_e": [4.29, 4.29, 4.29]}, "Ti": {"mean_bond_A": 1.961, "shortest_bond_A": 1.874, "coordination": 5.5, "largest_shift_A": 0.17, "mean_PBEsol_born_charge_along_a_b_c_e": [6.34, 6.34, 6.34]}, "Ga": {"mean_bond_A": 2.03, "shortest_bond_A": 2.022, "coordination": 6.0, "largest_shift_A": 0.05, "mean_PBEsol_born_charge_along_a_b_c_e": [4.28, 4.28, 4.28]}, "O": {"largest_shift_A": 0.09, "mean_PBEsol_born_charge_along_a_b_c_e": [-3.03, -3.03, -3.03]}}, "framework's_bonds": {"ideal": 48, "lost": 0, "new": 0}, "valence_edge": {"over_the_mean_potential_at_the_oxygen_cores_eV": 122.09, "elements'_shares": {"O": 0.99}}, "conduction_edge": {"over_the_mean_potential_at_the_oxygen_cores_eV": 124.72, "elements'_shares": {"Ti": 0.9, "O": 0.08}}}, "changes": {"from": "perovskite BaTiO₃, stress-free", "1000 over the mean static permittivity": {"r²SCAN+rVV10": -7.0, "PBEsol": -5.9, "LDA": -4.6, "methods_agree_on_the_sign": "yes"}, "the permittivity between fields of ±1 MV/cm along the most polarisable axis": {"r²SCAN+rVV10": 172.6, "PBEsol": 163.6, "LDA": -60.0, "methods_agree_on_the_sign": "no"}, "the gap, in eV": {"r²SCAN+rVV10": -0.12, "PBEsol": -0.08, "LDA": -0.07, "HSE06": -0.11, "dielectric-dependent hybrid": -0.13, "methods_agree_on_the_sign": "yes"}}, "second_code": {"method": "PBEsol in Quantum ESPRESSO 7.5, with PseudoDojo's norm-conserving potentials at 100 Ry, on VASP's PBEsol structure and k-points. It has its own optical permittivity, Born charges and forces, with the ions free only along VASP's responses to fields. A negative inverse means that this structure is unstable there.", "1000_over_each_principal_static_permittivity": {"VASP": [10.2, 10.2, 18.8], "Quantum ESPRESSO": [10.6, 10.6, 19.2]}, "mean_optical_permittivity": {"VASP": 6.01, "Quantum ESPRESSO": 5.96}, "its_pressure_less_VASP's_GPa": 0.2}, "r²SCAN+rVV10_structure": {"cell_A": [[7.965, -0.007, -0.007], [-0.007, 7.965, 0.007], [-0.007, 0.007, 7.965]], "fractional_positions": {"Ba": "0.0036 0.9964 0.9994; 0.0036 0.5004 0.0004; 0.0036 0.4994 0.4964; 0.4996 0.9964 0.0004; 0.5006 0.9964 0.4964; 0.5004 0.4996 0.9996; 0.4996 0.5004 0.4964", "La": "0.0119 0.9881 0.4881", "Ti": "0.2571 0.2510 0.2429; 0.2567 0.2424 0.7424; 0.2571 0.7429 0.7510; 0.7576 0.2424 0.2433; 0.7594 0.2406 0.7406; 0.7490 0.7429 0.2429; 0.7576 0.7433 0.7424", "Ga": "0.2508 0.7492 0.2492", "O": "0.2465 0.2487 0.0039; 0.9950 0.2446 0.2599; 0.2400 0.0046 0.2600; 0.2401 0.2446 0.5050; 0.9944 0.2492 0.7492; 0.2401 0.0050 0.7446; 0.2479 0.7521 0.9954; 0.9954 0.7600 0.2600; 0.2479 0.4954 0.2521; 0.2400 0.7600 0.5046; 0.9950 0.7599 0.7446; 0.2465 0.5039 0.7487; 0.7491 0.2509 0.0071; 0.4961 0.2487 0.2535; 0.7554 0.0050 0.2599; 0.7508 0.2492 0.5056; 0.4929 0.2509 0.7509; 0.7508 0.0056 0.7492; 0.7513 0.7535 0.0039; 0.5046 0.7521 0.2521; 0.7513 0.5039 0.2535; 0.7554 0.7599 0.5050; 0.4961 0.7535 0.7487; 0.7491 0.5071 0.7509"}}, "notes_on_the_results": {"doubts": ["In r²SCAN+rVV10, PBEsol and the LDA a field of 1 MV/cm seems to switch the cell to another polarisation or form, which may even lie slightly lower, so the permittivity between the fields includes that jump, and may not be reversible.", "In r²SCAN+rVV10, PBEsol and the LDA the cell is polar, so its permittivity may be a frozen ferroelectric's, and far from that at room temperature."]}, "run_times": ["a search with the learned potential PET-MAD, 3 runs (20 to 40 atoms): 81 to 235 s each on 16 vCPUs (AMD EPYC, Intel Xeon).", "PBEsol permittivity and Born charges by perturbation theory in Quantum ESPRESSO (40 atoms): 3,620 s on 32 vCPUs (Intel Xeon).", "PBEsol forces on displaced atoms in Quantum ESPRESSO, 3 runs (40 atoms): 544 to 651 s each on 32 vCPUs (AMD EPYC)."]}